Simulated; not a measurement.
{"formula": "NaUCl6", "space_group": "C2/m", "property": "magnetic ground state among collinear orders", "method": {"name": "r²SCAN+rVV10", "program": "dft", "known_error": "On compounds of Ce, Yb and the actinides in our tests, it told rightly whether a magnet has a net moment or is an antiferromagnet in 29 of 41, and gave moments to 30 of 43 that have no magnetic order. Its competing phases and elements may have used any of our builds. Put on one zero, their energies agreed within 0.13 meV per atom in nine of ten, but about one magnetic run in fifty ended in another state."}, "notes": ["The moments are spins alone, and a site's is that within a sphere whose radius is about 0.4 of its atom's shortest bond.", "A label such as Cl1 counts that element's sites, in the structure's order.", "The values with spin–orbit coupling rest on a further run, with no atom moved and the spins started along c. All the others leave it out. A small change in an actinide's spin doesn't show that the coupling matters little.", "A partly filled 5f shell has several states in r²SCAN, and a calculation can end in one that is up to 0.1 eV per atom above the lowest, with another gap and another ranking of the magnetic orders. In our tests against measurement, r²SCAN bound uranium's fluorides and chlorides too strongly, by 0.06 to 0.24 eV per atom, and most at its highest valences.", "The moments on uranium are the spins alone, without the orbital moment, which opposes the spin and is usually as large or larger. The real moments on uranium, and their order, may be quite different, or they may vanish.", "r²SCAN puts the filled 5f levels of uranium too high and the empty ones too low, so the real gap may be much wider than r²SCAN's, as it was by 1.5 to 2 eV in our tests of three dioxides.", "With spin–orbit coupling a gap in r²SCAN+rVV10 is usually too narrow, so it needn't be nearer the real one than the gap without."], "caution": "Some of these results are doubtful; see the notes after them.", "structure": {"cell": {"a": 6.677, "b": 10.867, "c": 6.531, "beta": 106.51}, "sites": [["Na", "2a", 0, 0, 0], ["U", "2d", 0, 0.5, 0.5], ["Cl", "4i", 0.2483, 0, 0.7237], ["Cl", "8j", 0.2174, 0.3371, 0.7407]], "relaxed_in": "r²SCAN+rVV10", "starting_structure": "a calculated one from the Open Quantum Materials Database"}, "values": {"magnetic_order": "ferromagnetic", "kind_of_order_is_decided_in_this_method": false, "net_moment_μB_per_formula_unit": 1.0, "magnetisation_T": 0.051, "site_moments_μB": {"U": 1.09, "Cl1": -0.03, "Cl2": -0.04}, "with_spin_orbit": {"sizes_of_spin_moments_μB": {"U": 1.0}, "net_spin_moment_μB_per_formula_unit": 0.93}, "without_it_on_the_same_k_points": {"sizes_of_spin_moments_μB": {"U": 1.09}, "net_spin_moment_μB_per_formula_unit": 1.0}, "list_of_orders": [{"order": "spins opposed in none of the U–U pairs at 6.38 Å and all at 6.53 Å", "energy_meV_per_magnetic_atom": -0.1}, {"order": "spins opposed in all of the U–U pairs at 6.38 Å and none at 6.53 Å", "energy_meV_per_magnetic_atom": 0.0}, {"order": "spins opposed in half of the U–U pairs at 6.38 Å and none at 6.53 Å", "energy_meV_per_magnetic_atom": 0.0}, {"order": "spins opposed in half of the U–U pairs at 6.38 Å and all at 6.53 Å", "energy_meV_per_magnetic_atom": 0.0}, {"order": "parallel spins", "energy_meV_per_magnetic_atom": 0}]}, "ground_state": {"method": "r²SCAN+rVV10", "program": "dft", "energy_above_hull_meV_per_atom": 0}, "notes_on_the_results": {"notes": ["By their coarse meshes of k-points, the list's energies can be several meV off.", "The lowest orders that were compared lie within 1 meV per magnetic atom of each other, so in this method the crystal would order only below about 10 K, if at all, unless other pairs of spins couple more strongly.", "The magnetic order is undecided, since the lowest states are too close to rank with confidence. One of them has opposed spins and no net moment, and the values are for another.", "No state is clearly lower than this one, of those found from 11 collinear starts. The list's distances and energies, per U, are from rougher runs with fewer k-points, on the structure relaxed from parallel spins. With the full k-points, and relaxed only where that promised a gain, the best other state lies 0.1 meV per U lower. That is so slight that parallel spins are shown by convention. The gap depends on the order: in r²SCAN+rVV10 and on the same k-points, another state, with opposed spins and no net moment, has a gap that is 0.10 eV wider. The list leaves out further states, from 0.0 up."]}}